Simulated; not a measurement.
{"formula": "KBPO4F", "space_group": "Cc", "property": "band gap under pressure", "method": {"name": "r²SCAN, from cells of slightly less and more volume with the shape and atoms relaxed, at 0 K", "program": "our DFT code", "known_error": "In our tests of r²SCAN on nine mostly stiff crystals without moments, the gap's dE/d ln V was on average 1.0 eV from the measured one and its dE/dP 7 meV per GPa, though a soft crystal's error per GPa can be many times that."}, "notes": ["The remaining notes are on the crystal's structure and ground state.", "The gap in r²SCAN is typically 20 to 30% too narrow, by our tests."], "values": {"gap_slope_with_pressure_meV_per_GPa": 139, "gap_slope_with_log_volume_eV": -5.21, "least_direct_gap_slope_with_log_volume_eV": -5.65, "hydrostatic_bulk_modulus_GPa": 37.6}, "structure": {"cell": {"a": 4.303, "b": 7.906, "c": 12.104, "beta": 90.33}, "sites": [["K", "4a", 0, 0.1511, 0], ["B", "4a", 0.096, 0.1602, 0.6992], ["P", "4a", 0.089, 0.4832, 0.7798], ["O", "4a", 0.2401, 0.3203, 0.7312], ["O", "4a", 0.3383, 0.0315, 0.6915], ["O", "4a", 0.3538, 0.3824, 0.2774], ["O", "4a", 0.4724, 0.0308, 0.3946], ["F", "4a", 0.4706, 0.3261, 0.0907]], "relaxed_in": "r²SCAN", "starting_structure": "a calculated one from the Materials Cloud three-dimensional crystals database, as copied in the data set Massive Atomic Diversity"}, "ground_state": {"method": "r²SCAN", "program": "our DFT code", "energy_above_hull_meV_per_atom": 0, "band_gap_eV": 7.08, "magnetic_order": "none"}, "notes_on_the_results": {"notes": ["With 2% less and more volume (steps of 0.02 in ln V), and the shape and atoms relaxed, the pressure changes by +0.79 and −0.71 GPa, which is a bulk modulus of 37.6 GPa. Each 1% of volume changes a by 0.26%, b by 0.15% and c by 0.59%, and the angles too.", "The r²SCAN gap changes by +104 meV when squeezed and by −104 meV when stretched, so dE/d ln V is −5.21 eV and dE/dP is 138.5 meV per GPa.", "The least direct gap changes by +113 meV when squeezed and by −113 meV when stretched, so its dE/d ln V is −5.65 eV and its dE/dP is 150.3 meV per GPa.", "The remaining notes are on the crystal's structure and ground state.", "An estimate puts this formula's other structure higher. It rests on a stored DFT result in VASP's r²SCAN, shifted by a fit to the scale of our DFT code's r²SCAN. Only the shift depends on a structure that a learned potential relaxed."]}, "run_times": {"this_property": ["Our DFT code, r²SCAN relaxation in a fixed cell, 7 runs (16 atoms, 243 k-points): from 16 s (1 step) to 34 s (6 steps) on 16 vCPUs (AMD EPYC), summing to 3.0 min.", "Our DFT code, r²SCAN single point with band energies, 3 runs (16 atoms, 48 k-points, bands at 35 k-points): 20 s each on 4 vCPUs (AMD EPYC), summing to 60 s.", "Together these used 53 vCPU-minutes."]}}